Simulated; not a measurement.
{"formula": "MnGeO3", "space_group": "Pbca", "property": "relaxed structure and ground state", "method": {"name": "optB88-vdW", "program": "VASP 6.6.1", "in_general": "The crystal is relaxed with density functional theory in VASP, a plane-wave PAW code, using optB88-vdW, a nonlocal van der Waals functional, with spin. DFT starts from a learned potential's guess (PET-MAD or PET-OMat) where that lies near the starting structure, and from the starting structure too where the guess goes far. A few collinear magnetic orders are tried wherever a moment survives, and the relaxation keeps the starting symmetry unless such an order lowers it. All this is at 0 K, for perfectly ordered crystals, without zero-point energy, spin–orbit coupling or a Hubbard U. VASP gives the energies, forces and stresses, and our own optimiser moves the atoms and the cell, with the stress corrected for the finite cutoff.", "caveats": ["This functional's exchange is a GGA's, which makes a magnetic insulator's gap far too narrow, or closes it. In our test rev-vdW-DF2 gave NiCl₂ 1.0 eV, where HSE06 gave 4.2."]}, "notes": ["This functional's exchange is a GGA's, which makes a magnetic insulator's gap far too narrow, or closes it. In our test rev-vdW-DF2 gave NiCl₂ 1.0 eV, where HSE06 gave 4.2."], "caution": "Some of these results are doubtful; see the notes after them.", "structure": {"cell": {"a": 5.494, "b": 19.441, "c": 9.277}, "sites": [["Mn", "8c", 0.1397, 0.1233, 0.1518], ["Mn", "8c", 0.1512, 0.1221, 0.5127], ["Ge", "8c", 0.0381, 0.7293, 0.6568], ["Ge", "8c", 0.2004, 0.028, 0.8365], ["O", "8c", 0.0252, 0.6801, 0.1617], ["O", "8c", 0.0466, 0.6895, 0.4873], ["O", "8c", 0.1168, 0.5557, 0.6815], ["O", "8c", 0.174, 0.5698, 0.9857], ["O", "8c", 0.1757, 0.1927, 0.7194], ["O", "8c", 0.1953, 0.5632, 0.3374]], "relaxed_in": "optB88-vdW", "starting_structure": "a calculated one from the Materials Project", "before_relaxation": {"space_group": "Pbca", "cell": {"a": 5.474, "b": 19.251, "c": 9.21}, "sites": [["Mn", "8c", 0.1404, 0.1235, 0.1537], ["Mn", "8c", 0.1486, 0.1225, 0.5171], ["Ge", "8c", 0.0368, 0.7293, 0.6567], ["Ge", "8c", 0.1989, 0.0273, 0.8374], ["O", "8c", 0.0247, 0.6803, 0.16], ["O", "8c", 0.0458, 0.6894, 0.4887], ["O", "8c", 0.1146, 0.555, 0.6852], ["O", "8c", 0.1773, 0.5692, 0.9854], ["O", "8c", 0.1793, 0.1936, 0.7212], ["O", "8c", 0.1948, 0.5635, 0.3398]]}}, "values": {"volume_Å3_per_atom": 12.39, "density_g_per_cm3": 4.71, "formation_energy_eV_per_atom": -1.715, "band_gap_eV": 0.34, "least_direct_gap_eV": 0.4, "magnetic_order": "antiferromagnetic", "net_spin_moment_μB_per_formula_unit": 0.0, "largest_atomic_spin_moment_μB": 4.03}, "notes_on_the_results": {"notes": ["Relaxed MnGeO₃: space group Pbca, 80 atoms in the primitive cell, 12.39 Å³ per atom, 4.71 g/cm³", "Neighbours: Mn1 has 6 O at 2.09 to 2.27 Å [MnO₆ octahedron, angles 80 to 100°]. Mn2 has 6 O at 2.06 to 2.40 Å [MnO₆ octahedron, uneven bonds, angles 72 to 109°]. Ge1 and Ge2 have 4 O at 1.75 to 1.84 Å [GeO₄ tetrahedron, angles 95 to 118°]. O1 and O6 have 1 Ge at 1.76 to 1.77 Å and 3 Mn at 2.15 to 2.27 Å. O2 and O4 have 1 Ge at 1.75 Å and 2 Mn at 2.06 to 2.13 Å. O3 and O5 have 2 Ge at 1.79 to 1.84 Å (120 to 128° apart) and 1 Mn at 2.36 to 2.40 Å. The shortest Mn–Ge distance is 3.01 Å, Mn–Mn 3.09 Å and Ge–Ge 3.18 Å.", "Formation energy: −1.715 eV per atom, from antiferromagnetic γ-Mn (space group I4/mmm, not its usual form), Ge (space group Fd-3m) and O₂ molecules.", "Magnetism: antiferromagnetic, with no net moment. Spins are opposed in all of the Mn1–Mn2 pairs at 3.09 Å and in all at 3.20 Å. The moments within atomic spheres, whose radii are about 0.4 of each atom's shortest bond and so grow with it, are Mn1 ±4.03, Mn2 ±4.00, O6 ±0.03 μB. A doubled cell would be over our limit of 80 atoms, so spins that are one cell apart were parallel in every start.", "This is the lowest state found from eight collinear starts. On the structure relaxed from parallel spins, rougher runs with fewer k-points give the states these energies in meV per Mn, by the share of pairs that are opposed: all of Mn1–Mn2 at 3.15 Å, all of Mn1–Mn1 at 3.29 Å, all of Mn2–Mn2 at 5.02 Å, none of Mn1–Mn2 at 5.07 Å and none at 5.10 Å, −34; this order (all of Mn1–Mn2 at 3.15 Å, all of Mn1–Mn1 at 3.29 Å, all of Mn2–Mn2 at 5.02 Å, none of Mn1–Mn2 at 5.07 Å and all at 5.10 Å), −34; all of Mn1–Mn2 at 3.15 Å, none of Mn1–Mn1 at 3.29 Å, all of Mn2–Mn2 at 5.02 Å, none of Mn1–Mn2 at 5.07 Å and none at 5.10 Å, −34; parallel, 0. With each relaxed and with the full k-points, this state lies 37 meV per Mn below parallel spins. The order that is lowest in the list has no final run to set against this one, so the pattern of the opposed spins is in doubt. The list leaves out further states, from −32 up.", "Band gap (optB88-vdW): 0.34 eV, indirect, from the zone-boundary point k = (0.5, 0, 0) to Γ. The least direct gap is 0.40 eV, at Γ. Here k is in the reciprocal axes of the conventional cell."], "on_the_method": {"caveats": ["The order that is lowest in the list has no final run to set against this one, so the pattern of the opposed spins is in doubt."]}}, "run_times": {"this_calculation": ["The learned potential PET-OMat, first guess at the structure, which DFT may not use (80 atoms): 13 s on 4 vCPUs (AMD EPYC).", "VASP, optB88-vdW single point, 14 runs (80 atoms, spin-polarised): from 20 min (6 k-points, light settings) to 1.8 h (32 k-points) on 32 vCPUs, summing to 9.4 h.", "The learned potential PET-OMat, finite-difference Hessian to precondition DFT's relaxation, 3 runs (80 atoms): 19 to 21 s each on 4 vCPUs, summing to 60 s.", "VASP, optB88-vdW relaxation, 3 runs (80 atoms, 12 k-points, spin-polarised): from 95 min (4 steps) to 2.9 h (6 steps) on 32 vCPUs (AMD EPYC), summing to 6.8 h.", "VASP, optB88-vdW single point with band energies (80 atoms, 24 k-points, bands at 60 k-points, spin-polarised): 6.2 h on 32 vCPUs (AMD EPYC).", "Together these used 718 vCPU-hours."]}}